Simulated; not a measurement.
{"property": "adsorption energy", "adsorbate": "H2", "adsorbate_name": "hydrogen", "adsorbate_formula": "H2", "surface": "bare Mo(110)", "series": ["Adsorption of light diatomic gases on bare Mo(110), changing the molecule", "Adsorption of H2 on the close-packed faces of bare metals, changing the metal", "Adsorption of H2 on the metals, nitrides and oxides that meet in selective deposition, changing the surface"], "definition": "The energy of the slab with one adsorbate, less those of the relaxed clean slab and the free adsorbate, so that a negative one means binding. It has no zero-point, thermal or spin–orbit term.", "method": "Plane-wave PAW DFT, with a dipole correction and Gaussian smearing of 0.2 eV, extrapolated to none. r²SCAN+rVV10 relaxed the slabs at a cutoff of 570 eV with a Γ-centred 3×3 mesh. rev-vdW-DF2, vdW-DF2 and RPBE each relaxed the lowest structure and its references again, with no search of its own (so a looser form may be lower in it) and with the slab scaled to its own lattice, at 510 eV (570 for vdW-DF2). The free adsorbate is in a box, at Γ with 0.01 eV of smearing. The DFT code's cutoffs are the middle of a smooth edge, and its single points have its search for lower electronic states. The slab's runs have no spin.", "slab": "The slab was cut from the bulk crystal, with 4 atomic layers. The lowest 2 are held at the bulk's places. Its cell has 64 Mo, and one adsorbate on one side, which is 0.89 per nm².", "search": "The learned potential PET-MAD with D3 and another learned potential proposed poses from 208 starts and 24 further moves. DFT took a few steps in 6 trials, and went on to relax 3. The search was for the whole molecule, and didn't look for its reactions, whose products may lie much lower. Starts were put in contact, so a barrier may lie between the gas and a structure here.", "known_errors": "Against 16 measured energies of NH₃ and small organic molecules on Cu, Ag, Au and Pt, r²SCAN+rVV10 failed our check. It missed them by 0.22 eV on average (31% of their mean), always binding too strongly, and changes between like cases by 0.22 eV (42%). The other methods' errors in the energies were 11% in rev-vdW-DF2, 34% in vdW-DF2 and 55% in RPBE (4 cases). Against the RPA on its own structures, on Cu, Ru, Mo and TiN, r²SCAN+rVV10 bound molecules more strongly by 0.42 eV on average (44%, in 38 cases), and atoms and radicals by 0.45 eV (12%, in 17). rev-vdW-DF2 did so by 21% and 13%. In 70 random cases, two searches that were at least as thorough as this one differed by over 0.05 eV in five (by up to 1.2 eV, or about 50%), and in a sixth only one of them found a minimum with the molecule whole. So a lower structure is missed in a few per cent or more. In 25 cases, 1.3 to 2 times the area moved the energy by 0.02 eV on average (1%), and 0.19 at most. On ten metallic faces two more held layers moved CO's and O's energies by 0.06 eV on average (2%), and by 0.13 at most.", "adsorption_energy_eV": {"r²SCAN+rVV10": -0.5, "rev-vdW-DF2": -0.4, "vdW-DF2": -0.14, "RPBE": -0.22}, "agreement": "The 4 functionals agree on the sign. They span 0.36 eV, or 72% of r²SCAN+rVV10's value.", "lower_product_from_another_start": {"about": "So in r²SCAN+rVV10 the whole adsorbate is at best metastable. The barrier to this wasn't calculated and may be high, and other products may lie lower.", "binding": "It is split into 2 × H (bonded to the surface's Mo). Within the adsorbate 1 H–H bond opened.", "energy_from_the_same_zero_eV": {"r²SCAN+rVV10": -1.42, "rev-vdW-DF2": -1.22, "vdW-DF2": -1.01, "RPBE": -0.98}}, "in_r²SCAN+rVV10": {"geometry": {"about": "A bond here is a distance within 0.4 Å of the sum of two covalent radii, or 0.3 Å with H.", "binding": "2 of its H are each bonded to 1 Mo of the surface.", "bonds_to_the_surface": {"adsorbate H to surface Mo": {"ang": [1.88, 1.89], "bond_index_ICOBI": [0.23, 0.23]}}, "height_of_its_lowest_H_over_the_outermost_Mo_ang": 1.89, "its_most_changed_bonds_free_and_adsorbed_ang": {"H–H": [[0.741, 0.869]]}, "largest_move_in_the_slab_but_for_H_ang": {"Mo": 0.07}, "shortest_distance_to_its_periodic_images_ang": 10.19}, "parts_of_the_energy_eV": {"straining_the_slab": 0.04, "straining_the_adsorbate": 0.23, "joining_the_two_in_those_shapes": -0.77}, "rVV10's_term_within_the_whole_eV": -0.07, "bader_charges_e": {"net_on_the_adsorbate's_atoms": -0.17, "at_its_closest_bonds_before_and_after": {"adsorbate H": [0.0, -0.09], "surface Mo": [-0.07, 0.09]}}, "dipole_of_the_free_adsorbate_debye": 0.0, "work_function_clean_and_covered_eV": [4.74, 4.61], "d_band_centre_of_the_clean_site_from_the_fermi_level_eV": {"Mo": -0.22}, "vibrations": {"about": "Harmonic and unscaled. The slab is fixed. Modes against the surface are rough, and those under 100 cm⁻¹ aren't listed.", "free_per_cm": [4434], "adsorbed_per_cm": [2539, 1577, 861, 276, 209, 183], "change_of_zero_point_energy_on_adsorption_eV": 0.08}, "other_relaxed_structures": [{"binding": "No atom of it is within bonding distance of the surface, and it has no ordinary hydrogen bond.", "energy_from_the_same_zero_eV": -0.04}], "structure": {"about": "In Å, from the slab's nearest atom, with z along the outward normal.", "cell_ang": [[10.891, 0.0, 0.0], [-3.63, 10.268, 0.0], [0.0, 0.0, 24.0]], "adsorbate": ["H -0.36 0.25 1.83", "H 0.36 -0.25 1.83"], "nearest_atoms_of_the_slab": ["Mo 0.00 0.00 0.00", "Mo 2.74 -0.01 -0.06", "Mo -2.74 0.01 -0.06", "Mo 0.92 -2.58 -0.06", "Mo -0.92 2.58 -0.06", "Mo -1.82 -2.57 -0.08", "Mo 1.82 2.57 -0.08", "Mo -0.91 -1.29 -2.21", "Mo 0.91 1.29 -2.21", "Mo 1.81 -1.28 -2.19"]}}, "as_the_other_functionals_relaxed_it": {"rev-vdW-DF2": {"lattice_longer_by_percent": 0.1, "bond_from_its_H_to_Mo_ang": 1.91}, "vdW-DF2": {"lattice_longer_by_percent": 2.7, "bond_from_its_H_to_Mo_ang": 2.04}, "RPBE": {"lattice_longer_by_percent": 1.0, "bond_from_its_H_to_Mo_ang": 1.92}}, "orbital_levels_from_the_vacuum_eV": {"about": "An empty level within 1.2 eV of the vacuum is left out.", "r²SCAN+rVV10": {"free_adsorbate": {"highest_filled": -10.78}}}, "runs_below": "They are those on the slab with its adsorbate, and any that ran out of memory. The references' had like inputs, and are left out with their warnings. The first steps were stopped after six on purpose, which the DFT code can call a failure.", "run_times": ["relaxations with a learned potential, and not DFT (66 atoms): 14 s on one shared H100.", "search for poses with the learned potential PET-MAD-S 1.6.0 and D3 (66 atoms): 243 s on 16 vCPUs (Intel Xeon).", "r²SCAN+rVV10 first steps from several poses in the DFT code, 2 runs (66 atoms): 703 to 1,360 s each on 8 vCPUs (AMD EPYC).", "r²SCAN+rVV10 relaxation, 2 runs (66 atoms): 173 to 293 s each on 8 vCPUs (AMD EPYC).", "r²SCAN+rVV10 forces at displaced structures, for vibrations, in the DFT code (66 atoms): 1,481 s on 8 vCPUs (AMD EPYC).", "r²SCAN+rVV10 single point, 3 runs (66 atoms): 339 to 665 s each on 8 vCPUs (AMD EPYC).", "rev-vdW-DF2 relaxation, 2 runs (66 atoms): 160 to 210 s each on 8 vCPUs (AMD EPYC).", "rev-vdW-DF2 single point, 2 runs (66 atoms): 94 s each on 8 vCPUs (AMD EPYC).", "vdW-DF2 relaxation, 2 runs (66 atoms): 431 to 839 s each on 8 vCPUs (AMD EPYC).", "vdW-DF2 single point, 2 runs (66 atoms): 102 to 118 s each on 8 vCPUs (AMD EPYC).", "RPBE relaxation, 2 runs (66 atoms): 164 to 201 s each on 8 vCPUs (AMD EPYC).", "RPBE single point, 2 runs (66 atoms): 99 to 104 s each on 8 vCPUs (AMD EPYC)."]}